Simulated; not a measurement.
{"formula": "TiVAl6", "space_group": "P4/mmm", "property": "plasma frequency and Fermi velocity", "method": {"name": "r²SCAN", "program": "The DFT code and BoltzTraP2 26.3.1", "known_error": "In our tests on 28 metals, its plasma frequencies missed the measured ones by 13% in the median and were mostly too high, most of all in the magnets Fe and FeSn, at 1.7 and 2.6 times the measured."}, "notes": ["BoltzTraP2 interpolated the bands from 1014 irreducible k-points. The sums over the Fermi surface are at 300 K, without spin–orbit coupling. The plasma frequency is Drude's, unscreened. All electrons are taken to have one mean free path λ, which isn't calculated. Correlations that make electrons heavier are left out.", "These are the figures of the magnetic order that is given, and can change much with that order.", "The remaining notes are on the crystal's structure and ground state.", "r²SCAN can give a metal moments that are too large, or that the real one lacks, and can choose the wrong order."], "caution": "The crystal's structure or ground state is in some doubt; see the notes after the results.", "structure": {"cell": {"a": 3.967, "c": 7.754}, "sites": [["Ti", "1a", 0, 0, 0], ["V", "1b", 0, 0, 0.5], ["Al", "1c", 0.5, 0.5, 0], ["Al", "1d", 0.5, 0.5, 0.5], ["Al", "4i", 0, 0.5, 0.2569]], "relaxed_in": "r²SCAN", "starting_structure": "a calculated one from the Alexandria database"}, "values": {"plasma_frequency_eV": 4.49, "rms_fermi_velocity_1e5_m_per_s": 5.27, "resistivity_times_mean_free_path_1e-16_ohm_m2": 15.0, "lowest_plasma_frequency_eV": 4.37, "highest_plasma_frequency_eV": 4.71, "resistivity_times_mean_free_path_along_best_axis_1e-16_ohm_m2": 14.0, "resistivity_times_mean_free_path_along_worst_axis_1e-16_ohm_m2": 15.6, "spin_polarisation_of_current_percent": -25}, "ground_state": {"method": "r²SCAN", "program": "dft", "energy_above_hull_meV_per_atom": 74, "magnetic_order": "ferromagnetic"}, "notes_on_the_results": {"notes": ["The plasma frequency is 4.37 eV in the ab plane and 4.71 along c, with a root mean square of 4.49.", "The resistivity times λ is 15.6 × 10⁻¹⁶ Ω m² in the ab plane and 14.0 along c, with a harmonic mean of 15.0.", "The mean plasma frequency is 2.74 eV for the majority spin and 3.55 eV for the minority spin, which add in squares. In these sums the two spins have 0.28 and 0.14 states per eV and atom, with root-mean-square velocities of 3.93 and 7.28 × 10⁵ m/s. With one relaxation time, the current's spin polarisation is 25%, in favour of the minority spin.", "The remaining notes are on the crystal's structure and ground state.", "Another structure of this formula, one built by analogy with a form of TiTaAl₆, in space group P4/mmm too but with its atoms arranged differently, lies 66 meV per atom below the crystal."]}, "run_times": {"this_property": ["r²SCAN single point with band energies, 7 runs (8 atoms, 784 k-points, spin-polarised): from 6 s (bands at 72 k-points) to 20 s (bands at 1,014 k-points) on 16 vCPUs (AMD EPYC), summing to 75 s.", "BoltzTraP2, band interpolation and Boltzmann transport, 4 runs (8 atoms): from 17 s (12 bands, 168 irreducible k-points) to 21 s (13 bands, 1,014 irreducible k-points) on 4 vCPUs (AMD EPYC), summing to 75 s.", "Together these used 25 vCPU-minutes."]}}